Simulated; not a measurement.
{"title": "The resistivity that NiSi's own point defects add", "method": "Plane-wave PAW DFT, at 570 eV with a Fermi–Dirac smearing of 0.1 eV. In a small cell of 64 sites, r²SCAN relaxed each defect from one or more shaken starts with no symmetry, and the lowest end was searched for lower electronic and magnetic states in each functional but LAK, which is run without spin, and only where r²SCAN finds no moment. A moment that gains under 0.01 eV is dropped. That form, and up to two within 0.2 eV of it, were then relaxed with their symmetry held in a large cell of 192 sites at the crystal's own lattice, which chose between them. The resistivity is that of a lone defect in the infinite metal, to all orders in the large cell's self-consistent potential (on 3×3×3 k-points), and is averaged over its equivalent sites and orientations. One at.% is one defect for each 100 of the crystal's atoms. For each self-interstitial (Ni and Si), one further start was the lowest form of our separate search, in which a learned potential proposed forms and DFT relaxed them. Its end was ranked in the large cell too, and is taken if it's lower by about 0.02 eV or more. PBEsol, RPBE and LAK take the same structure, scaled to their own volume of the crystal. It's the cold, dilute limit, with no phonons, clusters or Kondo effect, and with no spin–orbit coupling unless that is named.", "our tests": "In our r²SCAN tests on about ten symmetric defects in six good metals, a denser mesh or a smearing of 0.04 eV changed the resistivity by at most 2%, and a cell of half the size by at most 4% (or 5% for one very weak scatterer). On 28 impurities' places, about twice as many fresh starts of the same kinds found nothing lower by more than about 0.01 eV, but other kinds of start often did. The functionals' spread is no bound on the error.", "lab check": "This method passed its lab check on elemental metals. The main method differed from the measured residual resistivities of 67 solutes and vacancies, in 12 elemental metals, by 30% on average, where our limit for passing is 35%. The 6 vacancies were off by a factor of 1.6 on average (5 too high), and the 12 solutes in cobalt by a factor of 1.6 on average (11 too low). The worst was a magnetic solute, too low by a factor of 4.9 in r²SCAN, but within a quarter in three other functionals. The main method differed from 6 less certain values, among them Ru's only two, by a factor of 2.3 on average. We found no measurement for Rh, Ir or a compound.", "host": {"formula": "NiSi", "structure": "MnP type", "space group": "Pnma (62)", "a, b and c in r²SCAN, Å": [5.112, 3.343, 5.573]}, "defects": [{"defect": "Ni between the sites", "the added resistivity in the dilute limit, in µΩ·cm per at.%, as a mean over directions": {"r²SCAN": 3.79, "PBEsol": 3.69, "RPBE": 3.82, "LAK": 3.96}, "the methods' range, as % of their mean": 7, "that resistivity along each axis, in r²SCAN": {"a": 3.84, "b": 3.64, "c": 3.9}, "that resistivity from the small cell, in r²SCAN": {"relaxed": 3.6}, "the relaxed defect, in r²SCAN": {"nearest atoms' distances from it, Å (and those of their sites in the perfect crystal)": ["1 Si at 2.13 (1.91)", "2 Si at 2.13 (1.93)", "1 Si at 2.13 (1.95)", "1 Ni at 2.32 (2.17)", "2 Ni at 2.41 (2.29)", "2 Ni at 2.46 (2.38)", "1 Ni at 2.48 (2.45)"], "largest move of a host atom, Å": 0.26, "swelling of the crystal at a fixed number of sites, Å³, from the stress": 12.9, "Bader charge, e": -1.21, "host atoms' median Bader charges, e": {"Ni": -0.53, "Si": 0.53}}, "search": {"starts": 5, "of which ended in this form": 5}}, {"defect": "Si as an extra atom that has pushed Ni off its site", "the added resistivity in the dilute limit, in µΩ·cm per at.%, as a mean over directions": {"r²SCAN": 28.6, "PBEsol": 28.1, "RPBE": 28.7, "LAK": 29.5}, "the methods' range, as % of their mean": 5, "that resistivity along each axis, in r²SCAN": {"a": 20.8, "b": 27.4, "c": 37.7}, "that resistivity from the small cell, in r²SCAN": {"relaxed": 28.7}, "the relaxed defect, in r²SCAN": {"nearest atoms' distances from it, Å (and those of their sites in the perfect crystal)": ["1 Ni at 2.18 (0.39)", "2 Si at 2.29 (2.08)", "1 Si at 2.39 (2.06)", "1 Ni at 2.41 (2.48)", "1 Si at 2.46 (2.47)", "1 Ni at 2.61 (2.67)"], "largest move of a host atom, Å": 1.83, "swelling of the crystal at a fixed number of sites, Å³, from the stress": 18.7, "Bader charge, e": 0.24, "host atoms' median Bader charges, e": {"Ni": -0.53, "Si": 0.53}}, "search": {"starts": 5, "of which ended in this form": 1, "next lowest ends, in r²SCAN": [{"eV higher, in the large cell": 0.7, "nearest atoms": {"Ni": 6, "Si": 4}, "shortest distance, Å": 2.23}]}, "doubts": ["Some of these results are doubtful; see the notes after them."], "notes_on_the_results": {"doubts": ["A host atom has moved 1.83 Å from its site, so the method is less reliable for it."]}}, {"defect": "a vacancy on the Ni site", "the added resistivity in the dilute limit, in µΩ·cm per at.%, as a mean over directions": {"r²SCAN": 11.2, "PBEsol": 10.7, "RPBE": 10.8, "LAK": 11.7}, "the methods' range, as % of their mean": 9, "that resistivity along each axis, in r²SCAN": {"a": 10.9, "b": 8.02, "c": 14.8}, "that resistivity from the small cell, in r²SCAN": {"relaxed": 10.8, "with the host's atoms left on their sites": 8.4}, "the relaxed defect, in r²SCAN": {"nearest atoms' distances from the empty site, Å (and those of their sites in the perfect crystal)": ["1 Si at 2.09 (2.26)", "2 Si at 2.20 (2.31)", "1 Si at 2.25 (2.36)", "2 Si at 2.34 (2.39)"], "largest move of a host atom, Å": 0.17, "swelling of the crystal at a fixed number of sites, Å³, from the stress": -4.2}, "search": {"starts": 1}}, {"defect": "a vacancy on the Si site", "the added resistivity in the dilute limit, in µΩ·cm per at.%, as a mean over directions": {"r²SCAN": 13.1, "PBEsol": 12.3, "RPBE": 12.8, "LAK": 13.8}, "the methods' range, as % of their mean": 12, "that resistivity along each axis, in r²SCAN": {"a": 11.6, "b": 12.9, "c": 15.0}, "that resistivity from the small cell, in r²SCAN": {"relaxed": 14.3, "with the host's atoms left on their sites": 17.7}, "the relaxed defect, in r²SCAN": {"nearest atoms' distances from the empty site, Å (and those of their sites in the perfect crystal)": ["1 Ni at 2.25 (2.26)", "2 Ni at 2.36 (2.31)", "1 Ni at 2.43 (2.36)", "2 Ni at 2.43 (2.39)", "2 Si at 2.53 (2.64)"], "largest move of a host atom, Å": 0.11, "swelling of the crystal at a fixed number of sites, Å³, from the stress": -5.1}, "search": {"starts": 1}}, {"defect": "Ni on the Si site", "the added resistivity in the dilute limit, in µΩ·cm per at.%, as a mean over directions": {"r²SCAN": 10.5, "PBEsol": 9.96, "RPBE": 10.2, "LAK": 11.0}, "the methods' range, as % of their mean": 10, "that resistivity along each axis, in r²SCAN": {"a": 7.71, "b": 10.7, "c": 13.2}, "that resistivity from the small cell, in r²SCAN": {"relaxed": 11.7, "with the host's atoms left on their sites": 18.9}, "the relaxed defect, in r²SCAN": {"nearest atoms' distances from it, Å (and those of their sites in the perfect crystal)": ["2 Si at 2.38 (2.56)", "2 Ni at 2.41 (2.23)", "1 Ni at 2.43 (2.39)", "1 Ni at 2.46 (2.35)", "2 Ni at 2.54 (2.48)", "1 Si at 2.93 (3.03)"], "largest move of a host atom, Å": 0.19, "distance from the site's middle, Å": 0.14, "swelling of the crystal at a fixed number of sites, Å³, from the stress": -1.9, "Bader charge, e": -0.09, "host atoms' median Bader charges, e": {"Ni": -0.52, "Si": 0.52}}, "search": {"starts": 1}}, {"defect": "Si on the Ni site", "the added resistivity in the dilute limit, in µΩ·cm per at.%, as a mean over directions": {"r²SCAN": 22.4, "PBEsol": 21.8, "RPBE": 21.8, "LAK": 23.0}, "the methods' range, as % of their mean": 5, "that resistivity along each axis, in r²SCAN": {"a": 15.2, "b": 21.7, "c": 30.3}, "that resistivity from the small cell, in r²SCAN": {"relaxed": 23.3, "with the host's atoms left on their sites": 26.8}, "the relaxed defect, in r²SCAN": {"nearest atoms' distances from it, Å (and those of their sites in the perfect crystal)": ["2 Si at 2.39 (2.27)", "1 Si at 2.40 (2.30)", "1 Si at 2.49 (2.32)", "1 Ni at 2.51 (2.64)", "2 Si at 2.53 (2.41)", "1 Ni at 2.58 (2.63)", "2 Ni at 2.73 (2.73)"], "largest move of a host atom, Å": 0.18, "swelling of the crystal at a fixed number of sites, Å³, from the stress": 6.3, "Bader charge, e": 0.15, "host atoms' median Bader charges, e": {"Ni": -0.52, "Si": 0.52}}, "search": {"starts": 1}}], "off its composition": {"about": "The host's chemical potentials are those of dilute vacancies and antisites (and of any self-interstitials that were calculated) at a low temperature. An excess is held by the commonest of them, as long as that has under 2% of its sites at 400 °C. Near that limit, or near a switch, several defects share it. In our tests the given value was then up to 45% off at that limit, and up to severalfold or more at a switch. No second phase is allowed for, so a real compound may not get that far off its composition.", "energies of formation at the exact composition, eV": {"Ni between the sites": {"r²SCAN": 1.39, "PBEsol": 1.35, "RPBE": 1.26}, "Si as an extra atom that has pushed Ni off its site": {"r²SCAN": 3.05, "PBEsol": 3.03, "RPBE": 2.71}, "a vacancy on the Ni site": {"r²SCAN": 1.38, "PBEsol": 1.35, "RPBE": 1.26}, "a vacancy on the Si site": {"r²SCAN": 1.38, "PBEsol": 1.55, "RPBE": 1.26}, "Ni on the Si site": {"r²SCAN": 1.72, "PBEsol": 1.67, "RPBE": 1.54}, "Si on the Ni site": {"r²SCAN": 2.49, "PBEsol": 2.46, "RPBE": 2.21}}, "the switch for Ni": "As the excess grows another defect takes it over, unless a second phase forms first. In equilibrium at 400 °C, with no vibrations, the fraction of their sites that each has at that switch is about 2e-08 in r²SCAN, 2e-08 in PBEsol and 5e-08 in RPBE.", "an excess of Ni, below the switch": {"is held by": {"r²SCAN": "a vacancy on the Si site", "PBEsol": "Ni between the sites", "RPBE": "a vacancy on the Si site"}, "added resistivity in the dilute limit, µΩ·cm for each at.% more Ni": {"r²SCAN": 26.2, "PBEsol": 7.38, "RPBE": 25.6}}, "an excess of Ni, above the switch": {"is held by": {"r²SCAN": "Ni on the Si site", "PBEsol": "Ni on the Si site", "RPBE": "Ni on the Si site"}, "added resistivity in the dilute limit, µΩ·cm for each at.% more Ni": {"r²SCAN": 10.5, "PBEsol": 9.96, "RPBE": 10.2}}, "the switch for Si": "As the excess grows another defect takes it over, unless a second phase forms first. In equilibrium at 400 °C, with no vibrations, the fraction of their sites that each has at that switch is about 1e-02 in r²SCAN, 2e-02 in PBEsol and 5e-03 in RPBE.", "an excess of Si, below the switch": {"is held by": {"r²SCAN": "a vacancy on the Ni site", "PBEsol": "a vacancy on the Ni site", "RPBE": "a vacancy on the Ni site"}, "added resistivity in the dilute limit, µΩ·cm for each at.% more Si": {"r²SCAN": 22.4, "PBEsol": 21.4, "RPBE": 21.6}}, "an excess of Si, above the switch": {"is held by": {"r²SCAN": "Si on the Ni site", "PBEsol": "Si on the Ni site", "RPBE": "Si on the Ni site"}, "added resistivity in the dilute limit, µΩ·cm for each at.% more Si": {"r²SCAN": 22.4, "PBEsol": 21.8, "RPBE": 21.8}}}, "series": ["The resistivity of compounds for wiring that are off their composition", "The resistivity of self-interstitials in conductors for wiring", "The resistivity of vacancies in conductors for wiring", "The resistivity of antisites in conductors for wiring"], "structures, in r²SCAN": {"crystal": {"primitive vectors, Å": [[0.0, -3.3428, 0.0], [-5.1118, 0.0, 0.0], [0.0, 0.0, -5.5733]], "atoms, Å": ["Ni -5.0729 -2.5071 -1.7332", "Ni -2.5949 -0.8357 -4.5198", "Ni -0.039 -0.8357 -3.8401", "Ni -2.517 -2.5071 -1.0535", "Si -4.1978 -2.5071 -5.1098", "Si -3.47 -0.8357 -2.3232", "Si -0.914 -0.8357 -0.4635", "Si -1.6419 -2.5071 -3.2501"], "supercell, in primitive vectors": [[-3, 2, 0], [-3, -2, 0], [3, 0, 2]]}, "Ni between the sites": {"place in the crystal, Å": [-1.564, -0.836, -2.298], "nearest atoms, from there": ["Ni 0 0 0", "Si 0.704 0 2.007", "Si -2.129 0 0.102", "Si -0.017 1.851 -1.058", "Si -0.017 -1.851 -1.058", "Ni 1.622 0 -1.659", "Ni -0.991 1.766 1.305", "Ni -0.991 -1.766 1.305", "Ni 1.643 1.732 0.587", "Ni 1.643 -1.732 0.587", "Ni -1.024 0 -2.258", "Si 3.206 0 -0.036", "Ni -1.053 0 3.393", "Si 0.648 0 -3.775", "Si -1.912 -3.354 -0.04", "Si -1.912 3.354 -0.04", "Si 0.652 -3.359 1.86", "Si 0.652 3.359 1.86", "Ni -3.611 0 -1.553", "Ni -3.548 1.722 0.571", "Ni -3.548 -1.722 0.571", "Ni 1.559 -3.402 -1.565", "Ni 1.559 3.402 -1.565", "Si 2.494 1.681 2.781", "Si 2.494 -1.681 2.781", "Si 2.489 1.708 -2.837", "Si 2.489 -1.708 -2.837"]}, "Si as an extra atom that has pushed Ni off its site": {"place in the crystal, Å": [-2.501, -0.836, -9.717], "nearest atoms, from there": ["Si 0 0 0", "Ni -1.294 0 -1.754", "Si 0.854 1.872 1.014", "Si 0.854 -1.872 1.014", "Si -1.082 0 2.135", "Ni 2.394 0 0.264", "Si 1.475 0 -1.973", "Ni -2.585 0 0.343", "Si -1.676 1.978 -0.986", "Si -1.676 -1.978 -0.986", "Ni 0.029 1.837 -2.597", "Ni 0.029 -1.837 -2.597", "Ni -0.072 3.456 -0.364", "Ni -0.072 -3.456 -0.364", "Ni -0.012 1.737 3.167", "Ni -0.012 -1.737 3.167", "Si 3.38 1.666 -0.965", "Si 3.38 -1.666 -0.965", "Ni 2.547 1.675 2.441", "Ni 2.547 -1.675 2.441", "Ni -2.574 1.722 2.431", "Ni -2.574 -1.722 2.431", "Si -0.983 3.394 1.852", "Si -0.983 -3.394 1.852", "Si -0.893 0 -3.909", "Si 1.577 0 3.691", "Si -3.578 0 -1.911"]}, "a vacancy on the Ni site": {"place in the crystal, Å": [-5.073, -2.507, -1.733], "nearest atoms, from there": ["Si -1.544 0 -1.416", "Si -0.946 1.558 1.225", "Si -0.946 -1.558 1.225", "Si 0.856 0 2.078", "Si 1.57 -1.642 -0.553", "Si 1.57 1.642 -0.553", "Ni -2.575 0 0.674", "Ni 2.585 0 0.67", "Ni -0.075 1.698 -2.121", "Ni -0.075 -1.698 -2.121", "Ni -0.009 -3.27 0.016", "Ni -0.009 3.27 0.016", "Si 0.863 0 -3.35", "Si 3.415 0 -1.507", "Ni -0.074 -1.646 3.455", "Ni -0.074 1.646 3.455", "Si -3.5 1.666 -0.594", "Si -3.5 -1.666 -0.594", "Si -1.685 3.33 -1.516", "Si -1.685 -3.33 -1.516", "Ni 2.466 -1.669 -2.775", "Ni 2.466 1.669 -2.775", "Ni 2.481 1.662 2.778", "Ni 2.481 -1.662 2.778", "Si 0.873 3.335 2.209", "Si 0.873 -3.335 2.209"]}, "a vacancy on the Si site": {"place in the crystal, Å": [-4.198, -2.507, -5.11], "nearest atoms, from there": ["Ni 1.667 0 -1.518", "Ni -1.008 1.696 1.299", "Ni -1.008 -1.696 1.299", "Ni -0.909 0 -2.25", "Ni 1.607 -1.725 0.595", "Ni 1.607 1.725 0.595", "Si -1.744 -1.607 -0.891", "Si -1.744 1.607 -0.891", "Si 2.504 0 1.777", "Si -2.532 0 1.839", "Si 0.689 1.64 -2.744", "Si 0.689 -1.64 -2.744", "Si 0.715 -1.662 2.739", "Si 0.715 1.662 2.739", "Si -0.012 -3.288 0.005", "Si -0.012 3.288 0.005", "Ni -0.871 0 3.365", "Ni -3.414 0 -1.523", "Si 3.264 1.648 -0.921", "Si 3.264 -1.648 -0.921", "Ni -3.502 1.671 0.582", "Ni -3.502 -1.671 0.582", "Ni 1.674 3.329 -1.518", "Ni 1.674 -3.329 -1.518", "Ni -0.882 3.348 -2.2", "Ni -0.882 -3.348 -2.2", "Ni 1.678 0 4.039"]}, "Ni on the Si site": {"place in the crystal, Å": [-4.198, -2.507, -5.11], "nearest atoms, from there": ["Ni -0.14 0 0.037", "Ni 1.71 0 -1.535", "Ni 1.622 -1.742 0.587", "Ni 1.622 1.742 0.587", "Si -1.705 -1.559 -0.84", "Si -1.705 1.559 -0.84", "Ni -0.893 0 -2.305", "Ni -1.028 1.803 1.374", "Ni -1.028 -1.803 1.374", "Si 2.486 0 1.769", "Si -2.484 0 1.801", "Si 0.716 1.646 -2.762", "Si 0.716 -1.646 -2.762", "Si 0.721 -1.677 2.745", "Si 0.721 1.677 2.745", "Si -0.001 -3.317 -0.002", "Si -0.001 3.317 -0.002", "Ni -0.873 0 3.374", "Ni -3.423 0 -1.523", "Si 3.278 1.665 -0.931", "Si 3.278 -1.665 -0.931", "Ni -3.51 1.677 0.587", "Ni -3.51 -1.677 0.587", "Ni 1.684 3.344 -1.525", "Ni 1.684 -3.344 -1.525", "Ni -0.876 3.316 -2.188", "Ni -0.876 -3.316 -2.188"]}, "Si on the Ni site": {"place in the crystal, Å": [-5.073, -2.507, -1.733], "nearest atoms, from there": ["Si -0.004 0 0.054", "Si -1.745 0 -1.602", "Si -0.945 1.774 1.35", "Si -0.945 -1.774 1.35", "Si 1.659 -1.78 -0.638", "Si 1.659 1.78 -0.638", "Ni 2.439 0 0.638", "Si 0.911 0 2.372", "Ni -2.514 0 0.647", "Ni -0.07 1.672 -2.109", "Ni -0.07 -1.672 -2.109", "Ni 0.011 -3.383 0.001", "Ni 0.011 3.383 0.001", "Si 0.872 0 -3.4", "Si 3.416 0 -1.518", "Ni -0.085 -1.706 3.504", "Ni -0.085 1.706 3.504", "Si -3.5 1.675 -0.584", "Si -3.5 -1.675 -0.584", "Si -1.67 3.357 -1.51", "Si -1.67 -3.357 -1.51", "Ni 2.472 1.687 2.782", "Ni 2.472 -1.687 2.782", "Ni 2.471 -1.672 -2.797", "Ni 2.471 1.672 -2.797", "Si 0.884 3.372 2.206", "Si 0.884 -3.372 2.206"]}}, "run_times": ["r²SCAN relaxation of the perfect crystal (8 atoms): 19 s on 8 vCPUs (AMD EPYC).", "r²SCAN relaxations from several starts, without symmetry, in the DFT code, 8 runs (63 to 65 atoms): 282 to 825 s each on 16 vCPUs (AMD EPYC).", "r²SCAN search for lower electronic states in the DFT code, 6 runs (63 to 65 atoms): 259 to 675 s each on 16 vCPUs (AMD EPYC).", "PBEsol stresses of the perfect crystal, for its volume, in the DFT code (8 atoms): 35 s on 8 vCPUs (AMD EPYC).", "PBEsol search for lower electronic states in the DFT code, 6 runs (63 to 65 atoms): 115 to 207 s each on 16 vCPUs (AMD EPYC, Intel Xeon).", "RPBE stresses of the perfect crystal, for its volume, in the DFT code (8 atoms): 35 s on 8 vCPUs (AMD EPYC).", "RPBE search for lower electronic states in the DFT code, 6 runs (63 to 65 atoms): 121 to 315 s each on 16 vCPUs (AMD EPYC, Intel Xeon).", "r²SCAN relaxation, 7 runs (191 to 193 atoms): 204 to 690 s each on 16 vCPUs (AMD EPYC, Intel Xeon).", "r²SCAN residual resistivity in the DFT code, 16 runs (63 to 193 atoms): 91 to 636 s each on 16 vCPUs (AMD EPYC, Intel Xeon).", "PBEsol residual resistivity in the DFT code, 6 runs (191 to 193 atoms): 225 to 447 s each on 16 vCPUs (AMD EPYC, Intel Xeon).", "RPBE residual resistivity in the DFT code, 6 runs (191 to 193 atoms): 215 to 860 s each on 16 vCPUs (AMD EPYC, Intel Xeon).", "LAK stresses of the perfect crystal, for its volume, in the DFT code (8 atoms): 39 s on 8 vCPUs (AMD EPYC).", "LAK residual resistivity in the DFT code, 6 runs (191 to 193 atoms): 280 to 388 s each on 16 vCPUs (AMD EPYC).", "r²SCAN single point on the perfect supercell in the DFT code, 2 runs (64 to 192 atoms): 13 to 29 s each on 16 vCPUs (AMD EPYC).", "PBEsol single point on the perfect supercell in the DFT code (192 atoms): 24 s on 16 vCPUs (AMD EPYC).", "RPBE single point on the perfect supercell in the DFT code (192 atoms): 25 s on 16 vCPUs (AMD EPYC).", "r²SCAN stresses of the perfect crystal, for its volume, in the DFT code (8 atoms): 59 s on 8 vCPUs (AMD EPYC)."]}